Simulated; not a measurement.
{"formula": "Mg4Ag3Au2", "space_group": "C2/m", "property": "optical response and colour of a metal", "method": {"name": "r²SCAN", "program": "dft", "known_error": "In our tests on 21 metals, its reflectance near 633 nm missed the measured one by 4 percentage points in the median, but by 19 to 28 in copper, TiN and AuAl₂, and in an earlier test by 38 in VN."}, "notes": ["The spectrum is that of independent particles, without local fields or spin–orbit coupling. The free electrons' damping isn't calculated, but taken as 0.1 eV. The transitions between bands are smeared by 0.1 eV, and their lifetimes, which would smooth peaks and dips, are left out.", "A reflectance is a flat surface's at normal incidence, and the colour is that of its mirror reflection in daylight. They and ε are means over polarisations. The film is free-standing and has that mean ε, and the sunlight is AM1.5G. The sphere is far smaller than the wavelength, and a value for a range is a mean over photon energy.", "r²SCAN puts the filled d bands of Ag and Au too high, so any transitions from them begin too low, in a true metal by some tenths of an eV.", "The lowest plasmon is taken as the first energy at which ε₁ rises through zero with an ε₂ under 2, or under 5 if that zero is sharp. The strongest peak of energy loss can lie far higher."], "values": {"unscreened_plasma_energy_of_free_electrons_eV": 7.61, "least_unscreened_plasma_energy_over_polarisations_eV": 7.09, "polarisation_of_plasmon_and_onset": "none, as they are those of the mean ε", "lowest_plasmon_eV": 7.75, "interband_onset_eV": null, "reflectance_percent": {"450 nm": 75, "550 nm": 75, "633 nm": 76, "650 nm": 76}, "permittivity_at_633_nm": {"ε1": -16, "ε2": 13}, "interband_ε2": {"0.5 eV": 79, "0.75 eV": 43, "1 eV": 25, "1.25 eV": 15, "1.5 eV": 9.7, "2 eV": 12, "3 eV": 4.9, "5 eV": 3.3}, "plasmonic_quality_−ε1/ε2_at_633_nm": 1.2, "colour_CIELAB": {"L*": 90, "a*": 1, "b*": 1, "C*": 1}, "sunlight_absorbed_by_an_opaque_piece_percent": 17, "daylight_through_a_10_nm_film_percent": 29, "width_of_hyperbolic_range_eV": 0.0, "absorption_of_a_small_sphere_in_water_um2_per_um3": {"400 to 700 nm": 16, "700 to 1350 nm": 2.0}, "mean_interband_ε2_from_800_to_2500_nm": 30}, "structure": {"cell": {"a": 8.045, "b": 4.577, "c": 8.67, "beta": 91.29}, "sites": [["Mg", "4i", 0.0022, 0, 0.3253], ["Mg", "4i", 0.3341, 0, 0.1129], ["Ag", "2a", 0, 0, 0], ["Ag", "4i", 0.334, 0, 0.4517], ["Au", "4i", 0.3316, 0, 0.7883]], "relaxed_in": "r²SCAN", "starting_structure": "a calculated one from the Alexandria database"}, "ground_state": {"method": "r²SCAN", "program": "dft", "energy_above_hull_meV_per_atom": 29, "magnetic_order": "none"}, "notes_on_the_results": {"notes": ["The free electrons' plasma energy is 7.61 eV (7.9 nearly perpendicular to the bc plane, 7.8 along b and 7.1 at 3° from c). With the transitions between bands, the lowest plasmon lies at 7.75 eV, where the mean ε₁ rises through zero and ε₂, with the free electrons' part, is 1.7.", "Up to 8 eV, the mean ε₂ of the transitions between bands has local peaks of 13 at 2.0 eV and 3.3 at 4.9 eV. It is already over 1 at 0.3 eV, the lowest energy that is looked at, so no onset is given. A clear window, in which it stays under 1 just above the plasmon, is looked for only where the plasmon lies under 5 eV.", "At 633 nm, depending on the polarisation, the reflectance runs from 71 to 80%, a contrast of 9 points.", "Between 0.5 and 5 eV, a small sphere of it in water absorbs with its most prominent peak at 3.91 eV, where its cross-section for each volume is 151 μm² per μm³ and ε is −3.6 + 2.4i for the polarisation that absorbs most. The sphere's plasmon needs ε₁ near −3.5 and a small ε₂.", "From 7.71 eV to 7.84 eV, ε₁ is negative for one polarisation and positive for another. But to count as hyperbolic it has to be larger in size than ε₂ in both, and no such range is 0.05 eV wide. Within that stretch it comes nearest at 7.77 eV, where ε is −0.04 + 1.6i at 5° from c and 0.05 + 1.7i along b."]}, "run_times": {"this_property": ["r²SCAN single point with independent-particle optics (9 atoms, 384 k-points, 192-point k-mesh for the optics, 118 bands, k·p interpolation between the k-points): 1.9 min on 4 vCPUs (AMD EPYC)."]}}